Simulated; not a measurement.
{"formula": "Cs4FeSbCl12", "space_group": "P4/mmm", "property": "Mössbauer parameters", "of": {"nucleus": "121Sb"}, "method": {"name": "r²SCAN+rVV10", "program": "dft", "known_error": "In our tests its isomer shifts missed 16 measured ones by 0.5 mm/s on average, and its quadrupole couplings missed 83 measured ones of various elements, three of them Sb's, by 10% in the median."}, "notes": ["The parameters are for atoms at rest. Velocities are for the γ ray of 37.13 keV. They are calculated without the U, on the structure and in the magnetic order that r²SCAN+U+rVV10 gave. The coupling is eQVzz, for the ground level's tabulated quadrupole moment Q of −543 mb (Stone, IAEA, INDC(NDS)-0833, 2021).", "The hyperfine field rests on the calculated magnetic order, leaves out its orbital and dipolar parts, and isn't given as a value. At Sb in Pd₂MnSb it was 15% too large (Phys. Rev. C 13, OSTI 7362589).", "The isomer shift is against InSb, from the density at the nucleus by a straight line that is fitted to the measured shifts of 16 sites. In our tests that line put InSb itself at +0.47 mm/s, and not at zero. How well it ranks similar crystals hasn't been tested.", "Spin–orbit coupling is left out, which can move the gradients at and beside Sb. In our tests it moved some heavy elements' by next to nothing, and Bi's in Bi₂Se₃ by over half.", "The gradients are those of the magnetic state, whose order, uneven filling of the orbitals or slight distortion can give a site a gradient or an asymmetry that the structure's symmetry forbids.", "The remaining notes are on the crystal's structure and ground state.", "In our tests on five chlorides and bromides, the gap in r²SCAN with a U was up to 1.5 eV too narrow.", "r²SCAN+U+rVV10 can choose the wrong magnetic order, or give one to a crystal that really has none."], "structure": {"cell": {"a": 7.241, "c": 10.153}, "sites": [["Cs", "4i", 0, 0.5, 0.2287], ["Fe", "1a", 0, 0, 0], ["Sb", "1d", 0.5, 0.5, 0.5], ["Cl", "2g", 0, 0, 0.2389], ["Cl", "2h", 0.5, 0.5, 0.2643], ["Cl", "4j", 0.235, 0.235, 0], ["Cl", "4k", 0.2659, 0.2659, 0.5]], "relaxed_in": "r²SCAN+U+rVV10 (U = 2.5 eV on Fe)", "starting_structure": "a calculated one from the Materials Project"}, "values": {"sites": {"Sb": {"isomer_shift_mm_per_s": 4.5, "quadrupole_coupling_mm_per_s": 0.3, "Vzz_1e21_V_per_m2": -0.68, "asymmetry": 0, "Vzz_axis": "along c (towards a neighbouring Cl)", "contact_hyperfine_field_T": null}}}, "ground_state": {"method": "r²SCAN+U+rVV10", "program": "dft", "energy_above_hull_meV_per_atom": 0, "magnetic_order": "antiferromagnetic"}, "notes_on_the_results": {"notes": ["At Sb the calculation gives a contact hyperfine field of zero.", "By Löwdin's projections, Sb's valence shell holds 1.27 s and 2.19 p electrons, of which the p orbital along the axis of Vzz holds 0.73 electrons, and the two across it 0.73 each on average. These counts move charge from anions to cations, so they compare only between sites with like neighbours, and to about 0.03 electron. In our tests an imbalance of under 0.2 electron followed the gradient poorly. In a few test crystals an s electron was worth about −19 mm/s of shift, and a p electron +1."]}, "run_times": {"this_property": ["r²SCAN+rVV10 single point, 2 runs (36 atoms, spin-polarised): 12 s (16 k-points) and 14 s (36 k-points) on 16 vCPUs (Intel Xeon).", "r²SCAN+rVV10 single point with electric field gradients (36 atoms, 36 k-points, spin-polarised): 58 s on 16 vCPUs (Intel Xeon).", "r²SCAN+rVV10 single point (36 atoms, 36 k-points, spin-polarised): 1.9 min on 16 vCPUs (Intel Xeon).", "Together these used 52 vCPU-minutes."]}}